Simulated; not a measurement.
{"formula": "C12H8Cl5NO", "space_group": "P-1", "property": "electric field gradients and quadrupole couplings", "method": {"name": "r²SCAN+rVV10", "program": "dft", "known_error": "In our tests on 74 crystals, 83 quadrupole couplings of various elements lay typically 10% from the measured ones, and within 25% four times in five, though small ones can be far off."}, "notes": ["The gradients are for atoms at rest. Vzz is the tensor's principal value of largest size. A coupling is the size of eQVzz/h, for the isotope's tabulated quadrupole moment Q (Stone, IAEA, INDC(NDS)-0833, 2021). A site's number counts its element's sites in the structure's order.", "Our tests had no ²H, and no ¹⁴N in a molecule. Where water or a CH₃, NH₃ or NH₄ group turns, a measured coupling is an average, and can be far smaller.", "The remaining notes are on the crystal's structure and ground state.", "In a crystal of molecules, the gap in r²SCAN+rVV10 was typically 35 to 45% narrower than by G₀W₀ in our tests."], "values": {"sites": {"C1": {"Vzz_1e21_V_per_m2": 3.06, "asymmetry": 0.76}, "C2": {"Vzz_1e21_V_per_m2": 2.85, "asymmetry": 0.08}, "C3": {"Vzz_1e21_V_per_m2": 3.17, "asymmetry": 0.66}, "C4": {"Vzz_1e21_V_per_m2": 2.8, "asymmetry": 0.07}, "C5": {"Vzz_1e21_V_per_m2": 2.97, "asymmetry": 0.27}, "C6": {"Vzz_1e21_V_per_m2": 3.95, "asymmetry": 0.06}, "C7": {"Vzz_1e21_V_per_m2": 0.85, "asymmetry": 0.35}, "C8": {"Vzz_1e21_V_per_m2": 2.6, "asymmetry": 0.75}, "C9": {"Vzz_1e21_V_per_m2": 2.66, "asymmetry": 0.73}, "C10": {"Vzz_1e21_V_per_m2": 3.24, "asymmetry": 0.34}, "C11": {"Vzz_1e21_V_per_m2": 2.97, "asymmetry": 0.48}, "C12": {"Vzz_1e21_V_per_m2": -2.1, "asymmetry": 0.33}, "H1": {"Vzz_1e21_V_per_m2": 2.79, "asymmetry": 0.08, "isotope": "2H", "quadrupole_coupling_size_MHz": 0.193, "highest_NQR_line_MHz": 0.149}, "H2": {"Vzz_1e21_V_per_m2": 2.85, "asymmetry": 0.07, "isotope": "2H", "quadrupole_coupling_size_MHz": 0.197, "highest_NQR_line_MHz": 0.151}, "H3": {"Vzz_1e21_V_per_m2": 2.78, "asymmetry": 0.02, "isotope": "2H", "quadrupole_coupling_size_MHz": 0.192, "highest_NQR_line_MHz": 0.145}, "H4": {"Vzz_1e21_V_per_m2": 2.88, "asymmetry": 0.06, "isotope": "2H", "quadrupole_coupling_size_MHz": 0.199, "highest_NQR_line_MHz": 0.152}, "H5": {"Vzz_1e21_V_per_m2": 2.79, "asymmetry": 0.03, "isotope": "2H", "quadrupole_coupling_size_MHz": 0.193, "highest_NQR_line_MHz": 0.146}, "H6": {"Vzz_1e21_V_per_m2": 2.84, "asymmetry": 0.03, "isotope": "2H", "quadrupole_coupling_size_MHz": 0.197, "highest_NQR_line_MHz": 0.149}, "H7": {"Vzz_1e21_V_per_m2": 1.32, "asymmetry": 0.33, "isotope": "2H", "quadrupole_coupling_size_MHz": 0.091, "highest_NQR_line_MHz": 0.076}, "H8": {"Vzz_1e21_V_per_m2": 2.81, "asymmetry": 0.04, "isotope": "2H", "quadrupole_coupling_size_MHz": 0.194, "highest_NQR_line_MHz": 0.148}, "O": {"Vzz_1e21_V_per_m2": 15.3, "asymmetry": 0.67, "isotope": "17O", "quadrupole_coupling_size_MHz": 9.44, "highest_NQR_line_MHz": 2.64}, "N": {"Vzz_1e21_V_per_m2": -7.3, "asymmetry": 0.12, "isotope": "14N", "quadrupole_coupling_size_MHz": 3.61, "highest_NQR_line_MHz": 2.82}, "Cl1": {"Vzz_1e21_V_per_m2": 37.7, "asymmetry": 0.13, "Vzz_axis": "towards a neighbouring C", "isotope": "35Cl", "quadrupole_coupling_size_MHz": 74.5, "highest_NQR_line_MHz": 37.4}, "Cl2": {"Vzz_1e21_V_per_m2": 37.4, "asymmetry": 0.17, "Vzz_axis": "towards a neighbouring C", "isotope": "35Cl", "quadrupole_coupling_size_MHz": 73.9, "highest_NQR_line_MHz": 37.1}, "Cl3": {"Vzz_1e21_V_per_m2": 37.6, "asymmetry": 0.17, "Vzz_axis": "towards a neighbouring C", "isotope": "35Cl", "quadrupole_coupling_size_MHz": 74.3, "highest_NQR_line_MHz": 37.3}, "Cl4": {"Vzz_1e21_V_per_m2": 36.5, "asymmetry": 0.16, "Vzz_axis": "towards a neighbouring C", "isotope": "35Cl", "quadrupole_coupling_size_MHz": 72.0, "highest_NQR_line_MHz": 36.2}, "Cl5": {"Vzz_1e21_V_per_m2": 37.3, "asymmetry": 0.18, "Vzz_axis": "towards a neighbouring C", "isotope": "35Cl", "quadrupole_coupling_size_MHz": 73.7, "highest_NQR_line_MHz": 37.0}}}, "structure": {"cell": {"a": 6.791, "b": 9.251, "c": 11.612, "alpha": 99.45, "beta": 104.98, "gamma": 105.15}, "sites": [["C", "2i", 0.0611, 0.324, 0.0483], ["C", "2i", 0.0898, 0.9019, 0.164], ["C", "2i", 0.1139, 0.1286, 0.9193], ["C", "2i", 0.1429, 0.7003, 0.0297], ["C", "2i", 0.2133, 0.4165, 0.4773], ["C", "2i", 0.2199, 0.8168, 0.1379], ["C", "2i", 0.2597, 0.0394, 0.8959], ["C", "2i", 0.2598, 0.3747, 0.5891], ["C", "2i", 0.2588, 0.5731, 0.4778], ["C", "2i", 0.3511, 0.4888, 0.6997], ["C", "2i", 0.3519, 0.6861, 0.5886], ["C", "2i", 0.402, 0.6471, 0.7025], ["H", "2i", 0.1289, 0.4129, 0.134], ["H", "2i", 0.1451, 0.9917, 0.2485], ["H", "2i", 0.2066, 0.9239, 0.911], ["H", "2i", 0.2385, 0.6306, 0.0052], ["H", "2i", 0.2596, 0.0237, 0.8007], ["H", "2i", 0.3794, 0.8406, 0.2014], ["H", "2i", 0.3919, 0.2565, 0.1249], ["H", "2i", 0.4234, 0.0972, 0.9573], ["O", "2i", 0.4859, 0.7584, 0.8049], ["N", "2i", 0.1857, 0.24, 0.0242], ["Cl", "2i", 0.0977, 0.2773, 0.3408], ["Cl", "2i", 0.2012, 0.6273, 0.3417], ["Cl", "2i", 0.2005, 0.183, 0.59], ["Cl", "2i", 0.3936, 0.4374, 0.8378], ["Cl", "2i", 0.4089, 0.8783, 0.5895]], "relaxed_in": "r²SCAN+rVV10", "starting_structure": "a measured one from the Crystallography Open Database"}, "ground_state": {"method": "r²SCAN+rVV10", "program": "dft", "energy_above_hull_meV_per_atom": 266, "magnetic_order": "none"}, "notes_on_the_results": {"notes": ["By Löwdin's projections, Cl1's p orbital along the axis of Vzz holds 1.24 electrons, and the two across it 1.93 each on average; Cl2's p orbital along the axis of Vzz holds 1.24 electrons, and the two across it 1.93 each on average; Cl3's p orbital along the axis of Vzz holds 1.24 electrons, and the two across it 1.93 each on average. These counts move charge from anions to cations, so they compare only between sites with like neighbours, and to about 0.03 electron. In our tests such counts followed large changes of a gradient, but not always those of about 10%."]}, "run_times": {"this_property": ["r²SCAN+rVV10 single point with electric field gradients (54 atoms, 72 k-points): 20 s on 16 vCPUs (AMD EPYC).", "r²SCAN+rVV10 single point (54 atoms, 72 k-points): 68 s on 16 vCPUs (Intel Xeon).", "Together these used 23 vCPU-minutes."]}}